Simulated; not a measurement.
{"formula": "PtZn4", "space_group": "Im-3m", "property": "optical response and colour of a metal", "method": {"name": "r²SCAN", "program": "dft", "known_error": "In our tests on 21 metals, its reflectance near 633 nm missed the measured one by 4 percentage points in the median, but by 19 to 28 in copper, TiN and AuAl₂, and in an earlier test by 38 in VN."}, "notes": ["The spectrum is that of independent particles, without local fields or spin–orbit coupling. The free electrons' damping isn't calculated, but taken as 0.1 eV. The transitions between bands are smeared by 0.1 eV, and their lifetimes, which would smooth peaks and dips, are left out.", "A reflectance is a flat surface's at normal incidence, and the colour is that of its mirror reflection in daylight. They and ε are means over polarisations. The film is free-standing and has that mean ε, and the sunlight is AM1.5G. The sphere is far smaller than the wavelength, and a value for a range is a mean over photon energy.", "The remaining notes are on the crystal's structure and ground state.", "Another structure of this formula, one from Alexandria in space group I4/m, lies 46 meV per atom below the crystal."], "caution": "Some of these results are doubtful; see the notes after them.", "structure": {"cell": {"a": 5.718}, "sites": [["Pt", "2a", 0, 0, 0], ["Zn", "8c", 0.25, 0.25, 0.25]], "relaxed_in": "r²SCAN", "starting_structure": "a calculated one from the Alexandria database"}, "values": {"unscreened_plasma_energy_of_free_electrons_eV": null, "lowest_plasmon_eV": null, "interband_onset_eV": null, "reflectance_percent": {"450 nm": 63, "550 nm": 68, "633 nm": 63, "650 nm": 62}, "permittivity_at_633_nm": {"ε1": 21, "ε2": 49}, "interband_ε2": {"0.5 eV": 0.82, "0.75 eV": 0.28, "1 eV": 0.11, "1.25 eV": 3.6, "1.5 eV": 22, "2 eV": 51, "3 eV": 12, "5 eV": 6.9}, "colour_CIELAB": {"L*": 85, "a*": -4, "b*": 4, "C*": 5}, "sunlight_absorbed_by_an_opaque_piece_percent": 43, "daylight_through_a_10_nm_film_percent": 10, "absorption_of_a_small_sphere_in_water_um2_per_um3": {"400 to 700 nm": 12, "700 to 1350 nm": 0.89}, "mean_interband_ε2_from_800_to_2500_nm": 4.4}, "ground_state": {"method": "r²SCAN", "program": "dft", "energy_above_hull_meV_per_atom": 70, "magnetic_order": "none"}, "notes_on_the_results": {"notes": ["In this method it is a semimetal, whose few free carriers depend on how the Fermi level is smeared. Their plasma energy comes out about 1.3 eV, which is too rough to count as a value, and the plasmon gets none either.", "Up to 8 eV, the mean ε₂ of the transitions between bands has a local peak of 52 at 2.0 eV. It is already over 1 at 0.3 eV, the lowest energy that is looked at, so no onset is given. But it falls under 1 higher up. Counting only energies below 5 eV, it stays there longest from 0.47 eV, and that stretch ends at 1.16 eV.", "The absorption of a small sphere of it in water has no strong, clear peak between 0.5 and 5 eV, but rises to 69 μm² per μm³ by 5 eV. The sphere's plasmon needs ε₁ near −3.5 and a small ε₂.", "The remaining notes are on the crystal's structure and ground state.", "The ground state's bands, in r²SCAN, touch or overlap only slightly, and that functional can close a real gap."]}, "run_times": {"this_property": ["r²SCAN single point with independent-particle optics (5 atoms, 9×9×9 k-mesh, 67 bands, k·p interpolation between the k-points): 52 s on 4 vCPUs (Intel Xeon)."]}}